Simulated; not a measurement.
{"formula": "MgCr2Ir3", "space_group": "P4/mmm", "property": "magnetic ordering temperature, exchange couplings and magnons", "method": {"name": "r²SCAN linear response, with a classical Monte Carlo", "program": "The DFT code and UppASD 6.0.2"}, "notes": ["The spins are turned slightly, with all the electrons free to relax, and the energy is mapped on E = −Σ J e·e over pairs of unit vectors, so a positive J favours parallel spins.", "The model leaves out anisotropy, which can hold a collinear order against a small gain.", "The Curie–Weiss temperature is much rougher than an ordering temperature, and can have the wrong sign where couplings compete.", "A coupling's neighbours are the number of such pairs that an atom of its first site has, on average.", "The values leave out spin–orbit coupling.", "The remaining notes are on the crystal's structure and ground state.", "r²SCAN puts the magnetic metals Cr, Fe and Co too low in energy beside many of their compounds, so one that has been made can seem unstable, most of all where that element is among its competing phases.", "r²SCAN can give a metal moments that are too large, or that the real one lacks, and can choose the wrong order."], "caution": "Some of these results are doubtful; see the notes after them.", "structure": {"cell": {"a": 2.784, "c": 10.894}, "sites": [["Mg", "1a", 0, 0, 0], ["Cr", "2g", 0, 0, 0.334], ["Ir", "1d", 0.5, 0.5, 0.5], ["Ir", "2h", 0.5, 0.5, 0.1793]], "relaxed_in": "r²SCAN", "starting_structure": "a calculated one from the Alexandria database"}, "values": {"neel_temperature_K": null, "mean_field_temperature_K": null, "curie_weiss_temperature_K": -928, "model_keeps_the_order": false, "magnon_bandwidth_meV": null, "mean_spins_with_what_they_induce_μB": {"Cr": 2.12}, "chief_couplings": [{"pair": "Cr–Cr", "distance_Å": 2.78, "neighbours": 4, "spins": "opposed", "J_meV": -48.5}, {"pair": "Cr–Cr", "distance_Å": 3.62, "neighbours": 1, "spins": "parallel", "J_meV": -12.1}, {"pair": "Cr–Cr", "distance_Å": 3.94, "neighbours": 4, "spins": "parallel", "J_meV": -5.3}, {"pair": "Cr–Cr", "distance_Å": 5.35, "neighbours": 4, "spins": "parallel", "J_meV": 9.1}, {"pair": "Cr–Cr", "distance_Å": 5.57, "neighbours": 4, "spins": "parallel", "J_meV": 9.4}, {"pair": "Cr–Cr", "distance_Å": 7.2, "neighbours": 8, "spins": "opposed", "J_meV": 4.6}, {"pair": "Cr–Cr", "distance_Å": 7.28, "neighbours": 1, "spins": "opposed", "J_meV": -33.3}]}, "ground_state": {"method": "r²SCAN", "program": "dft", "energy_above_hull_meV_per_atom": 33, "magnetic_order": "antiferromagnetic"}, "notes_on_the_results": {"notes": ["In this calculation it is a metal.", "All of one atom's couplings add up to: Cr +232 meV. In such a sum each counts as positive where it favours this order. The model fades them out between 12 and 24 Å, and each sum is of the faded ones, though the chief couplings are given whole. In the model, parallel spins lie 236 meV per spin above this order, with the structure held.", "Cooled in UppASD, the model ends in another collinear order, 2.8 meV per spin below this order. That gain is 2.4% of the cooled state's energy. In that state the Cr–Cr pairs at 5.35 Å that are parallel in this order have a mean cosine of −1.00, and the Cr–Cr pairs at 7.20 Å that are opposed in this order have a mean cosine of +1.00.", "In a classical Monte Carlo (UppASD) the cooled state orders at 561 K, against 920 K in mean field. Since that state isn't the collinear order that was calculated, neither of its temperatures is given as a value. Couplings from small turns may not hold so far from the calculated order, so they suggest only that turning some spins would lower it.", "The response is on a k-mesh of 675 points, with a smearing of 0.1 eV.", "A metal's distant couplings converge slowly. In our test on 142 metals of up to 16 atoms, by the force theorem, a k-mesh 1.5 times as fine, with the couplings faded out by 36 Å, changed the mean-field temperature by a median 1%. It changed those stiffnesses and magnon speeds that we would give as values by a median 3%, and one in ten by over 14%, and it reversed the order's stability against small turns in 9 of the metals."]}, "run_times": {"this_property": ["r²SCAN single point (12 atoms, 100 k-points, spin-polarised, light settings): 11 s on 4 vCPUs (AMD EPYC).", "r²SCAN single point with exchange couplings (12 atoms, 675 k-points, spin-polarised): 11 min on 16 vCPUs (Intel Xeon).", "UppASD, classical Heisenberg Monte Carlo temperature scan with the model's ground state (4 spins and 2,760 couplings per cell, supercells of some thousands of spins): 8.6 min on 4 vCPUs (AMD EPYC).", "Together these used 3.5 vCPU-hours."]}}